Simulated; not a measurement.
{"formula": "K2MgF4", "space_group": "I4/mmm", "property": "electric field gradients and quadrupole couplings", "method": {"name": "r²SCAN", "program": "dft", "known_error": "In our tests on 74 crystals, 83 quadrupole couplings of various elements lay typically 10% from the measured ones, and within 25% four times in five, though small ones can be far off."}, "notes": ["The gradients are for atoms at rest. Vzz is the tensor's principal value of largest size. A coupling is the size of eQVzz/h, for the isotope's tabulated quadrupole moment Q (Stone, IAEA, INDC(NDS)-0833, 2021). A site's number counts its element's sites in the structure's order.", "The remaining notes are on the crystal's structure and ground state.", "The gap of a halide in r²SCAN is typically 25 to 35% too narrow, by our tests."], "values": {"sites": {"K": {"Vzz_1e21_V_per_m2": -0.62, "asymmetry": 0.0, "isotope": "39K", "quadrupole_coupling_size_MHz": 0.905, "highest_NQR_line_MHz": 0.453}, "Mg": {"Vzz_1e21_V_per_m2": -0.23, "asymmetry": 0.0, "Vzz_axis": "along c (towards a neighbouring F)", "isotope": "25Mg", "quadrupole_coupling_size_MHz": 1.11, "highest_NQR_line_MHz": 0.333}, "F1": {"Vzz_1e21_V_per_m2": 4.18, "asymmetry": 0.06}, "F2": {"Vzz_1e21_V_per_m2": 1.92, "asymmetry": 0.0}}}, "structure": {"cell": {"a": 3.959, "c": 13.126}, "sites": [["K", "4e", 0, 0, 0.3524], ["Mg", "2a", 0, 0, 0], ["F", "4c", 0, 0.5, 0], ["F", "4e", 0, 0, 0.1522]], "relaxed_in": "r²SCAN", "starting_structure": "a calculated one from the Materials Project"}, "ground_state": {"method": "r²SCAN", "program": "dft", "energy_above_hull_meV_per_atom": 0, "magnetic_order": "none"}, "run_times": {"this_property": ["r²SCAN single point with electric field gradients (7 atoms, 400 k-points): 4 s on 4 vCPUs (AMD EPYC)."]}}